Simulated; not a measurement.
{"formula": "Bi3TaO7", "space_group": "P-1", "property": "point defect", "of": {"defect": "Pb on Bi's site", "site": ["Bi", "2i", 0.267, 0.5361, 0.8718]}, "method": {"name": "HSE06 supercell at one k-point, with the atoms held where r²SCAN left them after a search in PBEsol, and corrected for its size", "program": "VASP 6.6.1, with our DFT code for the band gap and the permittivities, and pydefect 0.10.1 for the correction"}, "notes": ["Spin–orbit coupling is left out, and could move a level in the 6p shell of Pb by half an eV or more, though hardly one in its 6s shell.", "Only the nearest neighbours are listed, so longer bonds may be left out.", "In such a compound of Bi and Ta, HSE06's gap may be too wide as well as too narrow, and the levels' depths err with it.", "The remaining notes are on the crystal's structure and ground state.", "With spin–orbit coupling a gap in r²SCAN is usually too narrow, so it needn't be nearer the real one than the gap without."], "caution": "Some of these results are doubtful; see the notes after them.", "structure": {"cell": {"a": 6.668, "b": 6.979, "c": 7.626, "alpha": 73.2, "beta": 88.99, "gamma": 75.71}, "sites": [["Bi", "2i", 0.2596, 0.4903, 0.3798], ["Bi", "2i", 0.267, 0.5361, 0.8718], ["Bi", "2i", 0.4866, 0.0135, 0.7562], ["Ta", "1a", 0, 0, 0], ["Ta", "1b", 0, 0, 0.5], ["O", "2i", 0.0894, 0.9333, 0.7672], ["O", "2i", 0.1055, 0.6987, 0.1249], ["O", "2i", 0.1008, 0.6979, 0.5294], ["O", "2i", 0.2748, 0.0418, 0.4347], ["O", "2i", 0.2743, 0.0522, 0.0319], ["O", "2i", 0.4734, 0.3346, 0.1298], ["O", "2i", 0.4743, 0.3807, 0.689]], "relaxed_in": "r²SCAN", "starting_structure": "a guess, made by putting other elements into another crystal's structure, and relaxing or resizing it with learned potentials"}, "values": {"host_band_gap_eV": 3.73, "stable_charges": null, "transition_levels": [{"charges": "+1/-1", "above_valence_band_eV": null, "below_conduction_band_eV": null}]}, "ground_state": {"method": "r²SCAN", "program": "our DFT code", "energy_above_hull_meV_per_atom": 0, "magnetic_order": "none"}, "notes_on_the_results": {"notes": ["Charges from +1 to −1 were calculated, in a supercell of 66 atoms whose images lie 10.0 Å apart. There, at one mean-value k-point, away from Γ, VASP relaxed eleven defect structures with PBEsol, and then, with r²SCAN, the best at each charge that the defect held. A relaxation stops, often at its first step in the second functional, once it is predicted to gain under 4 meV more in the first or 8 meV in the second, and that gain is counted. One that runs out of steps may have up to 50 meV left. The size correction (after Kumagai and Oba) uses a static permittivity of 40 to 120 by axis. Of three sites it is on the one that is lowest at a charge of −1, by 0.38 and 0.67 eV in PBEsol. Its other charges were started only there, and on another site its levels may differ.", "VASP then ran HSE06 on two of the defect's structures and on the perfect cell, with the atoms held. Those are the states that were stable in r²SCAN or might become so, and the hybrid hasn't tested any other charge. The valence-band top is the perfect cell's highest level, moved by r²SCAN's step from its k-point to the true top, and the gap of 3.7 eV is HSE06's by our DFT code. These values leave out spin–orbit coupling, which narrows the ground state's gap by 0.37 eV.", "As the Fermi level rises through the gap, the defect's charge seems to go from +1 to −1. (+1/−1) isn't settled: at a charge of 0, the search for a trapped hole found only one that has at most a quarter of its orbital on any one atom, and whose depth this method can't give. Such a carrier can still be a small polaron that one atom shares with its neighbours. By r²SCAN or r²SCAN+rVV10, with the self-interaction taken out, most that we examined had over two thirds of their orbital on seven atoms. Whatever that state's energy, the charges +1 and −1 cross 0.15 eV above the valence-band top and 3.58 eV below the conduction-band bottom, so the acceptor level is at least that deep. The charge of +1 may not be stable at all, since the state at a charge of 0 may lie lower.", "Counting from the valence-band top, the study from r²SCAN's energies, in the same gap, has (+1/−1) unsettled at 0.09 eV.", "At a charge of −1, it has 6 O at 2.34 to 2.78 Å, where Bi had 6 O at 2.14 to 2.66 Å. At a charge of +1, it has 5 O at 2.38 to 2.87 Å, where Bi had 5 O at 2.14 to 2.62 Å, and lies 0.5 Å off the site, and 2 O atoms have moved 0.6 to 0.7 Å off their sites, and two O have formed a bond of 1.55 Å.", "At a charge of +1, HSE06 leaves a force of 0.9 eV/Å, net of any in the perfect cell, on an atom, so that state might gain up to some tenths of an eV by relaxing.", "The remaining notes are on the crystal's structure and ground state.", "Learned potentials relaxed some other structures of this formula and put them higher, and DFT didn't calculate them, so one may still be lower.", "Without spin–orbit coupling, a wide gap in r²SCAN of an oxide of Bi is typically within about 10% of the measured edge of absorption."], "on_the_method": {"known_error": "Only two deep acceptors' levels were checked, which were 0.06 and 0.13 eV deeper than measured."}}, "run_times": {"this_property": ["Our DFT code, r²SCAN single point (22 atoms, 36 k-points): 19 s on 4 vCPUs (AMD EPYC).", "Our DFT code, HSE06 single point with band energies (22 atoms, 18 k-points, bands at 5 k-points): 1.8 min on 16 vCPUs (AMD EPYC).", "Our DFT code, r²SCAN single point with band energies (22 atoms, 75 k-points, bands at 4 k-points): 15 s on 16 vCPUs (Intel Xeon).", "Our DFT code, r²SCAN DFPT Γ-point phonons, permittivity and Born charges with their ground state (22 atoms, 36 k-points, further k-points of its own for the field's response): 92 s on 16 vCPUs (AMD EPYC).", "Our DFT code, r²SCAN DFPT Γ-point phonons with their ground state (22 atoms, 120 k-points): 3.4 min on 16 vCPUs (AMD EPYC).", "pydefect, finite-size charge corrections, 19 runs: 2 to 6 s each on 4 vCPUs, summing to 67 s.", "Its runs, timed or not, include those on the perfect crystal, and the semilocal search for the defect's structures."]}}